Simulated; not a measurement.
{"material": "Cu₃Au(111) on VB(101) (CrB structure)", "family": "metal films on borides", "design": {"metal": "Cu3Au(111)", "substrate": "VB(101)"}, "interface": "Cu₃Au(111) on VB(101) (CrB structure)", "metal_structure": "L1₂", "model": "A clean film on a clean face, at 0 K. It is strained to a common cell with at least six of its atoms to a layer, and never to a smaller one or a multiple of that, even where the two lattices match, so it usually meets the face at many different sites. The work of adhesion is the work to part them, or twice the metal's surface energy if that is less. The contact angle follows from it by the Young–Dupré equation.", "method": "r²SCAN+rVV10 with PAW at 450 eV, in the DFT code. The learned potential PET-MAD searched for the face's reconstruction and the film's placing, and DFT relaxed the lowest that it found, with the ceramic's lower half held and the film's outer layers rigid. There is no dipole correction. Each material's crystal and surface energy, and an insulator's band edges, were calculated once beforehand, and aren't among this design's timed runs.", "check_against_measurements": {"summary": "The work of adhesion was compared with published wetting, mostly read at second hand (Samsonov 1973, Passerone 2006 and 2007, and others). Nearly all is of liquid drops, whose works were divided by 0.78, the median ratio of the liquids' measured tensions to the calculated surface energies. On 18 pairs, changes were 1.21 J/m² off, against 1.36 for predicting none. All 18 were calculated to wet fully, though 13 were measured at over 90°, perhaps on oxidised faces. Each value is then twice the metal's surface energy, whatever the substrate. With one disputed pair, Cu on TiB₂, the method is no better than predicting no change. The height is unchecked. Those pairs are all on TiB₂, ZrB₂ and HfB₂, so the other borides are unchecked, as are films of Sb, Bi and compounds.", "properties": {"work of adhesion": {"bar": "missed, with an error in a change of 1.21 J/m² where at most 0.45 was allowed, and 55% of signs right where 80% were needed", "least_change_taken_as_resolved": "1.3 J/m²"}}}, "known_limit": "The work to part is the strained film's, while the metal's surface energy is the unstrained one. The contact angle, the cap on the work of adhesion and any interface energy therefore mix the two, and may be biased where the strain changes the film's area by over 5%, as it does in this cell. The size of that bias wasn't calculated.", "warnings": ["To fit the cell, the film is strained by over 7% in one direction, far more than a thick film would hold. The work to part is that strained film's, while the metal's surface energy, which sets the contact angle and caps the work of adhesion, is the unstrained one.", "The film is perfectly ordered, and none of its elements is let gather at a face. Its contact angle is only formal."], "caution": "Some of these results are doubtful; see the notes after them.", "work_of_adhesion_J_per_m2": 3.26, "work_to_part_J_per_m2": 3.42, "work_to_part_before_sides_relax_J_per_m2": 4.06, "work_to_part_by_PET_MAD_J_per_m2": 2.99, "given_back_as_sides_relax_J_per_m2": {"film": 0.53, "ceramic": 0.12}, "contact_angle_degrees": 0, "metal_surface_energy_J_per_m2": 1.63, "ceramic_surface_energy_mean_of_both_faces_J_per_m2": 3.91, "first_layer_above_highest_ceramic_atom_angstrom": 1.61, "first_layer_to_nearest_ceramic_atom": {"Au–V": {"least_angstrom": 2.58, "mean_angstrom": 2.72, "film_atoms": 3, "film_atoms_near_the_least": 3, "near_means_within_angstrom": 0.35}, "Au–B": {"least_angstrom": 2.37, "mean_angstrom": 2.46, "film_atoms": 3, "film_atoms_near_the_least": 3, "near_means_within_angstrom": 0.35}, "Cu–V": {"least_angstrom": 2.51, "mean_angstrom": 2.55, "film_atoms": 9, "film_atoms_near_the_least": 9, "near_means_within_angstrom": 0.35}, "Cu–B": {"least_angstrom": 2.1, "mean_angstrom": 2.21, "film_atoms": 9, "film_atoms_near_the_least": 9, "near_means_within_angstrom": 0.35}}, "in_the_top_angstrom_of_a_cell_of_the_bare_face": "4 B and 2 V", "area_angstrom2": 67.6, "film_principal_strains": [0.0141, -0.0709], "angle_as_laid_between_film_shortest_in_plane_bond_and_face_shortest_repeat_degrees": 32.2, "k_mesh": [4, 3, 1], "crystals": ["VB is indexed in Cmcm, with a = 3.025 Å, b = 7.993 Å, c = 2.954 Å, as DFT relaxed it. It started from the Crystallography Open Database's entry 2107291, which PET-MAD relaxed first.", "Cu₃Au is indexed in Pm-3m, with a = 3.716 Å, as DFT relaxed it. It started from the Crystallography Open Database's entry 9013496, which PET-MAD relaxed first."], "structure_relaxed_by_PET_MAD": {"cell_angstrom": [[-8.457, 0.0, 0.0], [-4.228, -7.993, 0.0], [0.0, 0.0, 26.85]], "elements": ["V", "V", "V", "V", "B", "B", "B", "B", "V", "V", "V", "V", "B", "B", "B", "B", "V", "V", "V", "V", "B", "B", "B", "B", "V", "V", "V", "V", "B", "B", "B", "B", "V", "V", "B", "B", "V", "V", "B", "B", "V", "V", "V", "V", "B", "B", "B", "B", "V", "V", "V", "V", "B", "B", "B", "B", "V", "V", "V", "V", "B", "B", "B", "B", "Cu", "Cu", "Cu", "Cu", "Cu", "Cu", "Cu", "Cu", "Cu", "Au", "Au", "Au", "Cu", "Cu", "Cu", "Cu", "Cu", "Cu", "Cu", "Cu", "Cu", "Au", "Au", "Au", "Cu", "Cu", "Cu", "Cu", "Cu", "Cu", "Cu", "Cu", "Cu", "Au", "Au", "Au", "Cu", "Cu", "Cu", "Cu", "Cu", "Cu", "Cu", "Cu", "Cu", "Au", "Au", "Au"], "positions_angstrom": [[-7.904, -2.786, 5.536], [-3.676, -2.786, 5.536], [-5.79, -1.212, 5.536], [-1.561, -1.212, 5.536], [-7.862, -0.554, 5.5], [-3.634, -0.554, 5.5], [-5.748, -3.444, 5.5], [-9.977, -3.444, 5.5], [-6.819, -6.838, 6.544], [-11.048, -6.838, 6.544], [-4.705, -5.153, 6.545], [-8.934, -5.153, 6.545], [-6.813, -4.53, 6.384], [-2.584, -4.53, 6.384], [-4.698, -7.461, 6.384], [-8.927, -7.461, 6.384], [-5.725, -2.806, 7.592], [-1.497, -2.806, 7.592], [-7.839, -1.191, 7.592], [-3.611, -1.191, 7.592], [-5.718, -0.486, 7.57], [-1.49, -0.486, 7.57], [-7.833, -3.511, 7.57], [-3.604, -3.511, 7.57], [-4.645, -6.813, 8.627], [-8.873, -6.813, 8.627], [-6.759, -5.177, 8.627], [-10.987, -5.177, 8.627], [-4.645, -4.499, 8.627], [-8.873, -4.499, 8.627], [-6.759, -7.491, 8.627], [-10.987, -7.491, 8.627], [-7.789, -2.811, 9.715], [-3.562, -2.81, 9.714], [-7.784, -0.512, 9.711], [-3.558, -0.512, 9.706], [-5.676, -1.186, 9.716], [-1.445, -1.188, 9.716], [-5.671, -3.484, 9.71], [-9.901, -3.485, 9.708], [-6.702, -6.817, 10.75], [-10.931, -6.815, 10.748], [-4.588, -5.171, 10.758], [-8.819, -5.173, 10.749], [-6.704, -4.49, 10.743], [-2.478, -4.491, 10.747], [-4.589, -7.499, 10.745], [-8.824, -7.498, 10.736], [-5.641, -2.845, 11.855], [-9.865, -2.85, 11.842], [-7.747, -1.149, 11.857], [-3.529, -1.146, 11.834], [-5.644, -0.491, 11.84], [-1.408, -0.498, 11.835], [-7.751, -3.503, 11.836], [-3.528, -3.498, 11.831], [-4.511, -6.79, 12.779], [-8.772, -6.799, 12.767], [-6.659, -5.216, 12.766], [-10.872, -5.188, 12.788], [-4.541, -4.555, 12.9], [-8.749, -4.571, 12.881], [-6.67, -7.461, 12.866], [-10.883, -7.427, 12.889], [-12.153, -8.209, 14.809], [-16.302, -10.795, 13.805], [-8.062, -5.372, 14.87], [-14.154, -9.191, 13.821], [-14.2, -3.903, 14.742], [-10.159, -6.682, 14.848], [-12.034, -10.847, 13.833], [-12.182, -5.178, 14.929], [-16.287, -8.118, 14.709], [-14.278, -6.665, 14.993], [-9.952, -9.329, 14.239], [-9.995, -3.684, 14.886], [-13.641, -5.276, 17.062], [-9.4, -8.007, 16.849], [-13.612, -10.616, 17.103], [-15.777, -6.646, 17.073], [-11.472, -9.318, 16.947], [-11.512, -3.95, 17.028], [-13.619, -8.011, 17.046], [-17.851, -10.597, 16.798], [-9.427, -5.282, 17.004], [-7.291, -3.932, 16.898], [-11.529, -6.659, 17.018], [-15.728, -9.329, 16.899], [-15.133, -7.955, 19.204], [-10.905, -10.62, 19.204], [-10.905, -5.291, 19.204], [-13.019, -6.623, 19.204], [-17.248, -9.287, 19.204], [-8.791, -3.958, 19.204], [-15.133, -5.291, 19.204], [-10.905, -7.955, 19.204], [-15.133, -10.62, 19.204], [-13.019, -9.287, 19.204], [-13.019, -3.958, 19.204], [-8.791, -6.623, 19.204], [-12.314, -7.955, 21.35], [-16.543, -10.62, 21.35], [-8.086, -5.291, 21.35], [-14.429, -9.287, 21.35], [-14.429, -3.958, 21.35], [-10.2, -6.623, 21.35], [-12.314, -10.62, 21.35], [-12.314, -5.291, 21.35], [-16.543, -7.955, 21.35], [-14.429, -6.623, 21.35], [-10.2, -9.287, 21.35], [-10.2, -3.958, 21.35]]}, "structure_relaxed_by_DFT": {"cell_angstrom": [[-8.457, 0.0, 0.0], [-4.228, -7.993, 0.0], [0.0, 0.0, 26.85]], "elements": ["V", "V", "V", "V", "B", "B", "B", "B", "V", "V", "V", "V", "B", "B", "B", "B", "V", "V", "V", "V", "B", "B", "B", "B", "V", "V", "V", "V", "B", "B", "B", "B", "V", "V", "B", "B", "V", "V", "B", "B", "V", "V", "V", "V", "B", "B", "B", "B", "V", "V", "V", "V", "B", "B", "B", "B", "V", "V", "V", "V", "B", "B", "B", "B", "Cu", "Cu", "Cu", "Cu", "Cu", "Cu", "Cu", "Cu", "Cu", "Au", "Au", "Au", "Cu", "Cu", "Cu", "Cu", "Cu", "Cu", "Cu", "Cu", "Cu", "Au", "Au", "Au", "Cu", "Cu", "Cu", "Cu", "Cu", "Cu", "Cu", "Cu", "Cu", "Au", "Au", "Au", "Cu", "Cu", "Cu", "Cu", "Cu", "Cu", "Cu", "Cu", "Cu", "Au", "Au", "Au"], "positions_angstrom": [[-7.904, -2.786, 5.536], [-3.676, -2.786, 5.536], [-5.79, -1.212, 5.536], [-1.561, -1.212, 5.536], [-7.862, -0.554, 5.5], [-3.634, -0.554, 5.5], [-5.748, -3.444, 5.5], [-9.977, -3.444, 5.5], [-6.819, -6.838, 6.544], [-11.048, -6.838, 6.544], [-4.705, -5.153, 6.545], [-8.934, -5.153, 6.545], [-6.813, -4.53, 6.384], [-2.584, -4.53, 6.384], [-4.698, -7.461, 6.384], [-8.927, -7.461, 6.384], [-5.725, -2.806, 7.592], [-1.497, -2.806, 7.592], [-7.839, -1.191, 7.592], [-3.611, -1.191, 7.592], [-5.718, -0.486, 7.57], [-1.49, -0.486, 7.57], [-7.833, -3.511, 7.57], [-3.604, -3.511, 7.57], [-4.645, -6.813, 8.627], [-8.873, -6.813, 8.627], [-6.759, -5.177, 8.627], [-10.987, -5.177, 8.627], [-4.645, -4.499, 8.627], [-8.873, -4.499, 8.627], [-6.759, -7.491, 8.627], [-10.987, -7.491, 8.627], [-7.791, -2.812, 9.705], [-3.566, -2.813, 9.704], [-7.786, -0.507, 9.704], [-3.561, -0.504, 9.697], [-5.679, -1.182, 9.706], [-1.448, -1.184, 9.705], [-5.674, -3.489, 9.704], [-9.903, -3.492, 9.698], [-6.698, -6.813, 10.739], [-10.929, -6.812, 10.734], [-4.586, -5.173, 10.744], [-8.818, -5.176, 10.734], [-6.706, -4.487, 10.728], [-2.481, -4.489, 10.727], [-4.591, -7.501, 10.73], [-8.824, -7.499, 10.722], [-5.634, -2.846, 11.833], [-9.86, -2.856, 11.807], [-7.745, -1.15, 11.825], [-3.522, -1.145, 11.798], [-5.634, -0.5, 11.846], [-1.401, -0.497, 11.828], [-7.746, -3.506, 11.833], [-3.521, -3.5, 11.828], [-4.494, -6.792, 12.758], [-8.756, -6.8, 12.748], [-6.641, -5.212, 12.745], [-10.86, -5.199, 12.753], [-4.529, -4.547, 12.902], [-8.741, -4.575, 12.879], [-6.662, -7.467, 12.864], [-10.873, -7.438, 12.88], [-12.181, -8.214, 14.778], [-16.291, -10.753, 13.8], [-8.094, -5.415, 14.832], [-14.143, -9.232, 13.796], [-14.2, -3.889, 14.714], [-10.199, -6.691, 14.799], [-12.045, -10.825, 13.829], [-12.214, -5.205, 14.862], [-16.275, -8.193, 14.634], [-14.322, -6.668, 14.944], [-9.983, -9.35, 14.273], [-9.998, -3.715, 14.849], [-13.667, -5.272, 16.991], [-9.408, -7.999, 16.775], [-13.62, -10.597, 17.022], [-15.799, -6.648, 17.008], [-11.473, -9.316, 16.9], [-11.53, -3.949, 16.944], [-13.639, -8.011, 16.97], [-17.872, -10.593, 16.812], [-9.453, -5.277, 16.951], [-7.317, -3.936, 16.821], [-11.554, -6.66, 16.949], [-15.742, -9.332, 16.845], [-15.137, -7.957, 19.116], [-10.909, -10.622, 19.116], [-10.909, -5.293, 19.116], [-13.023, -6.625, 19.116], [-17.251, -9.289, 19.116], [-8.795, -3.96, 19.116], [-15.137, -5.292, 19.116], [-10.909, -7.957, 19.116], [-15.137, -10.621, 19.116], [-13.023, -9.289, 19.116], [-13.023, -3.96, 19.116], [-8.795, -6.625, 19.116], [-12.318, -7.957, 21.262], [-16.547, -10.622, 21.262], [-8.09, -5.293, 21.262], [-14.432, -9.289, 21.262], [-14.432, -3.96, 21.262], [-10.204, -6.625, 21.262], [-12.318, -10.622, 21.262], [-12.318, -5.293, 21.262], [-16.547, -7.957, 21.262], [-14.432, -6.625, 21.262], [-10.204, -9.289, 21.262], [-10.204, -3.96, 21.262]]}, "work_of_adhesion_is_capped": "The calculated work to part is larger than the metal's own work of cohesion, so the work of adhesion is the latter. The work to part is the interface's, and a margin of under about 0.1 J/m² doesn't settle which would break first.", "notes_on_the_results": {"warnings": ["The first layer has been pulled out of shape. For 2 of its 9 Cu, the nearest atom of the film's other layers is 3.40 to 3.44 Å away, against 2.57 Å as it was laid. Parting the film just behind that layer wasn't calculated."]}, "run_times": ["search of a film's placings with PET-MAD (112 atoms): 108 s on 16 vCPUs (AMD EPYC).", "r²SCAN+rVV10 relaxation of a slab, 5 runs (48 to 112 atoms): 65 to 705 s each on 16 vCPUs (AMD EPYC, Intel Xeon)."]}